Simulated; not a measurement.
{"formula": "NaUGeO5", "space_group": "C2/c", "property": "relaxed structure and formation energy", "method": {"name": "r²SCAN+U (U = 1 eV on uranium)", "program": "dft", "known_error": "On oxides and halides of Ce and uranium in our tests, it missed measured formation enthalpies by 0.04 eV per atom on average."}, "notes": ["The values with spin–orbit coupling rest on a further run, with no atom moved and the spins started along c. All the others leave it out.", "The hull is built from a list of measured and predicted phases of these elements, in the same method. Most of those were relaxed by a learned potential and then loosely by DFT, which in a few left the potential's cell as it was.", "The energies of the metals with a U, and of O₂, F₂ and Cl₂, each have a shift that is fitted to measured formation enthalpies.", "A label such as O1 counts that element's sites, in the structure's order.", "The formation energy is relative to bcc Na, uranium's fitted energy, diamond Ge and O₂'s fitted energy.", "Our list of phases has no other structure of this formula, so none was compared.", "The moments on uranium are the spins alone, without the orbital moment, which opposes the spin and is usually as large or larger. The real moments on uranium, and their order, may be quite different, or they may vanish.", "Uranium has no stable isotope, so this crystal is radioactive.", "The formation energy isn't corrected for spin–orbit coupling.", "In our tests on UO₂, CeO₂ and CeF₃, the gap in r²SCAN+U was about 1 to 3 eV too narrow (against the measured gaps in Chen and Kaltsoyannis, J. Phys. Chem. C 126, 11426, 2022; Lukens et al., Chemical Science, 2023; and Itoh et al., Journal of Luminescence, 2009).", "With spin–orbit coupling a gap in r²SCAN+U is usually too narrow, so it needn't be nearer the real one than the gap without.", "r²SCAN+U can choose the wrong magnetic order, or give one to a crystal that really has none."], "caution": "Some of these results are doubtful; see the notes after them.", "values": {"formation_energy_eV_per_atom": -2.677, "energy_above_hull_meV_per_atom": 0, "band_gap_eV": 2.59, "gap_is_direct": true, "least_direct_gap_eV": 2.59, "density_g_per_cm3": 5.81, "volume_Å3_per_atom": 14.77, "magnetic_order": "antiferromagnetic", "kind_of_order_is_decided_in_this_method": true, "net_moment_μB_per_formula_unit": 0.0, "band_gap_with_spin_orbit_eV": 2.25, "dimensions_of_bonding": 3, "is_polar": false, "nearest_neighbours_Å": {"Ge–O": 1.75, "U–O": 2.1, "Na–O": 2.34}, "neighbours": {"Na": "7 O (5 at 2.34 to 2.59 and 2 at 2.99 Å) [2 more O at 3.54 Å]", "U": "6 O (2 at 2.10, 2 at 2.16 and 2 at 2.19 Å) [UO₆ octahedron]", "Ge": "4 O (2 at 1.75 and 2 at 1.76 Å) [GeO₄ tetrahedron, angles 104 to 113°]", "O1": "2 U at 2.10 Å (138° apart) and 1 Na at 2.34 Å", "O2": "1 Ge at 1.76 Å, 1 U at 2.19 Å and 2 Na at 2.59 and 2.99 Å", "O3": "1 Ge at 1.75 Å, 1 U at 2.16 Å and 1 Na at 2.54 Å"}, "shortest_distances_of_other_pairs_Å": {"Na–Ge": 3.22, "U–Ge": 3.56, "Na–U": 3.63, "U–U": 3.92}, "lowest_mixture_of_other_formulas": [{"formula": "Na4Ge9O20", "space_group": "I4_1/a", "share_of_atoms": 0.458, "formation_energy_eV_per_atom": -1.984, "structure_is_from": "the Materials Project"}, {"formula": "NaUO3", "space_group": "Pnma", "share_of_atoms": 0.347, "formation_energy_eV_per_atom": -3.117, "structure_is_from": "the Materials Project"}, {"formula": "U2O5", "space_group": "C2/c", "share_of_atoms": 0.194, "formation_energy_eV_per_atom": -3.477, "structure_is_by_analogy": true}], "energy_above_that_mixture_meV_per_atom": -10}, "structure": {"cell": {"a": 7.099, "b": 9.297, "c": 7.845, "beta": 114.08}, "sites": [["Na", "4e", 0, 0.334, 0.25], ["U", "4a", 0, 0, 0], ["Ge", "4e", 0, 0.68, 0.25], ["O", "4e", 0, 0.0819, 0.25], ["O", "8f", 0.107, 0.2101, 0.6303], ["O", "8f", 0.1814, 0.4365, 0.9086]], "relaxed_in": "r²SCAN+U (U = 1 eV on uranium)", "before_relaxation": {"source": "a calculated one from the Alexandria database", "space_group": "C2/c", "cell": {"a": 7.317, "b": 9.346, "c": 7.941, "beta": 114.82}, "sites": [["Na", "4e", 0, 0.3309, 0.25], ["U", "4a", 0, 0, 0], ["Ge", "4e", 0, 0.6764, 0.25], ["O", "4e", 0, 0.0776, 0.25], ["O", "8f", 0.0924, 0.2139, 0.6202], ["O", "8f", 0.1859, 0.4422, 0.9008]]}}, "notes_on_the_results": {"notes": ["DFT reaches this structure both by itself and after a learned potential has taken the relaxation's first steps. No distortion of lower symmetry was looked for, except any that an order of spins or orbitals brings, so the crystal may be unstable against one.", "Through its 7 O, Na shares edges with 2 Na, 4 U and 1 Ge, and corners with 4 Ge. Through its 6 O, U shares edges with 4 Na, and corners with 2 U (U–O–U 138°) and 4 Ge. Through its 4 O, Ge shares an edge with 1 Na, and corners with 4 Na and 4 U.", "The relaxed crystal is itself among the listed phases, one from Alexandria.", "Occupations of the f shells' natural orbitals, out of 1 for each spin, with U = 1 eV on uranium: U, majority 1.00, 0.26, 0.21, 0.19, 0.09, 0.08, 0.06 and minority 0.19, 0.16, 0.15, 0.08 × 2, 0.06, 0.00. These 5f orbitals are found without spin–orbit coupling, which would mix them, so the real states are combinations of them.", "The electrons with a U may settle in several states, and this is the lowest that a search found in this cell.", "The band gap is direct, at the zone-boundary point k = (0, 1, 0). The valence bands are as high at the zone-boundary point k = (0, 1, 0.5), to within 0.01 eV. Here k is in the reciprocal axes of the conventional cell."]}, "run_times": {"relaxation_and_ground_state": ["The learned potential PET-OMat, first guess at the structure, which DFT may not use (16 atoms): 10 s on 4 vCPUs (AMD EPYC).", "r²SCAN+U single point, 10 runs (16 atoms): from 28 s (45 k-points, light settings) to 76 s (45 k-points, spin-polarised) on 4 vCPUs (Intel Xeon), summing to 8.5 min.", "r²SCAN+U single point, 9 runs (spin-polarised): from 11 s (32 atoms, 24 k-points, light settings) to 49 s (16 atoms, 160 k-points) on 16 vCPUs, summing to 3.6 min.", "r²SCAN+U search for the lowest filling of the orbitals, 3 runs (16 atoms, 12 k-points, spin-polarised, light settings): 39 s to 3.4 min each on 4 vCPUs (Intel Xeon), summing to 6.3 min.", "r²SCAN+U relaxation, 2 runs (16 atoms, spin-polarised): 59 s (30 k-points, 7 steps) and 1.8 min (36 k-points, 10 steps) on 16 vCPUs (Intel Xeon).", "r²SCAN+U single point with band energies, 3 runs (16 atoms, spin-polarised): from 18 s (30 k-points, bands at 15 k-points) to 64 s (160 k-points, bands at 52 k-points) on 16 vCPUs, summing to 2.3 min.", "r²SCAN+U+SOC single point with band energies, 2 runs (16 atoms, 30 k-points): 52 s (bands at 15 k-points) and 12 min (with a search for the band edges over many further k-points) on 16 vCPUs.", "Together these used 6.9 vCPU-hours."]}}